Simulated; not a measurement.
{"formula": "Sc5Mg4Zr", "space_group": "P4/mmm", "property": "altermagnetism and spin splitting", "method": {"name": "r²SCAN", "program": "dft", "known_error": "Its classing of a given order agreed with a second analysis for all 137 antiferromagnets in our tests, so it is as sure as the calculated order and structure."}, "caution": "The crystal's structure or ground state is in some doubt; see the notes after the results.", "structure": {"cell": {"a": 3.4, "c": 20.291}, "sites": [["Sc", "1a", 0, 0, 0], ["Sc", "2g", 0, 0, 0.1945], ["Sc", "2g", 0, 0, 0.3972], ["Mg", "2h", 0.5, 0.5, 0.0974], ["Mg", "2h", 0.5, 0.5, 0.2941], ["Zr", "1d", 0.5, 0.5, 0.5]], "relaxed_in": "r²SCAN", "starting_structure": "a calculated one from the Alexandria database"}, "values": {"is_altermagnet": false, "largest_spin_moment_within_a_sphere_μB": 0.23}, "ground_state": {"method": "r²SCAN", "program": "dft", "energy_above_hull_meV_per_atom": 17, "magnetic_order": "antiferromagnetic", "kind_of_order_is_decided_in_this_method": false}, "notes_on_the_results": {"notes": ["In the calculated order, spins are parallel out to 12.26 Å, and opposed in all of the Sc2–Sc2 pairs at 12.40 Å and in none at 12.44 Å. An element's sites are numbered as they come in the structure. The real crystal's pattern can be another.", "It isn't an altermagnet, since a translation takes one spin's atoms to the other's, which makes the two spins' bands the same at every k-point. None of the orders that were searched is one.", "The remaining notes are on the crystal's structure and ground state.", "The magnetic order is undecided, since the lowest states are too close to rank with confidence. Only some starts reach its moments, and DFT often gives such a metal moments that the real one lacks, so this one's may not be real."]}}